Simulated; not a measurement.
{"formula": "Ba4InO", "space_group": "I4_1/a", "property": "orbital make-up of the electronic states", "method": {"name": "r²SCAN, with Löwdin's projections of the states", "program": "our DFT code", "known_error": "In our tests on 61 crystals, our DFT code and VASP agreed within 0.05 eV on a centre and 1 point on a share nine times in ten, but another choice of orbitals often changes a share by 10 to 60% of itself, and typically moves a centre by 0.1 eV, or by 0.3 for an early metal's d and 0.7 for a metal's p."}, "notes": ["Our DFT code projects the states on free atoms' orbitals, made orthogonal by Löwdin's method, and our own script averages over energy, so counts and shares are approximate.", "A shell's centre is the mean energy of the middle 80% of its filled states, over all its element's atoms, and its marks are the means around their 10% and 90% points. Its count includes its share of the bonds, so a formally empty shell has one too.", "What a shell has below the lowest energy that is counted, as in the 2s bands of N, O and F, is left out, so its count can be short.", "Energies are from the Fermi level, and states are counted down to −12 eV, or −17 for Ba 5p and In 5s. A shell may have gaps between its marks, so its centre is a mean and needn't be a level. Weight in a distant band can pull a mark far out, and the centre too.", "Densities of states are of both spins, and are converged to about 5%, except beside narrow peaks and in dips. Those at the Fermi level are averaged over about 0.1 eV, so beside a steep edge they take in its tail.", "The rest of the states lies in shells that aren't named, such as most elements' outer s, or in no orbital, as between the atoms. Most metals' empty p shells aren't projected on, so their neighbours' counts and shares take in part of that weight.", "The empty d shell of Ba is projected on for the shares, and not for the counts.", "The d shell of Ba is wide enough to take in part of the neighbours' states, so its weight at the Fermi level can be too high.", "These states are calculated without spin–orbit coupling, which would split Ba 5p and In 5p.", "The remaining notes are on the crystal's structure and ground state.", "r²SCAN can give a metal moments that are too large, or that the real one lacks, and can choose the wrong order."], "values": {"filled_shells": {"Ba 5p": {"electrons_per_atom": 5.9, "centre_eV": -14.46, "lower_mark_eV": -14.8, "upper_mark_eV": -14.0}, "In 5s": {"electrons_per_atom": 1.7, "centre_eV": -4.87, "lower_mark_eV": -5.1, "upper_mark_eV": -3.5}, "In 5p": {"electrons_per_atom": 3.4, "centre_eV": -0.69, "lower_mark_eV": -1.3, "upper_mark_eV": -0.2}, "O 2p": {"electrons_per_atom": 5.3, "centre_eV": -3.96, "lower_mark_eV": -4.0, "upper_mark_eV": -3.9}}, "states_at_the_fermi_level_per_eV_per_atom": 0.65, "mean_states_per_eV_per_atom_in_ranges_from_the_fermi_level": {"−1.5 to 0 eV": 0.72, "−0.3 to 0 eV": 0.59, "0 to 0.3 eV": 0.76, "0 to 1.5 eV": 1.09}, "shares_at_the_fermi_level_percent": {"Ba 5d": 62, "In 5p": 23, "O 2p": 1, "In 5s": 1, "the rest": 13}, "states_at_the_fermi_level_per_eV_per_atom_of_its_element": {"Ba 5d": 0.61, "In 5s": 0.02, "In 5p": 0.91, "O 2p": 0.049}}, "structure": {"origin_choice": 2, "cell": {"a": 7.616, "c": 18.415}, "sites": [["Ba", "16f", 0.1312, 0.0042, 0.3044], ["In", "4a", 0, 0.25, 0.125], ["O", "4b", 0, 0.25, 0.625]], "relaxed_in": "r²SCAN", "starting_structure": "a calculated one from the Alexandria database"}, "ground_state": {"method": "r²SCAN", "program": "our DFT code", "energy_above_hull_meV_per_atom": 82, "magnetic_order": "ferromagnetic", "kind_of_order_is_decided_in_this_method": false}, "notes_on_the_results": {"notes": ["Within 1.5 eV of the Fermi level the density of states, per eV and atom and averaged over about 0.1 eV, is highest (1.36) at +0.80 eV. Within 1.5 eV of the Fermi level it is lowest (0.29) at the lower end of that range.", "The remaining notes are on the crystal's structure and ground state.", "Another structure of this formula, one from Alexandria in space group Cmcm, lies 53 meV per atom below the crystal."]}, "run_times": {"this_property": ["Our DFT code, r²SCAN single point with density of states, 2 runs (12 atoms, 5×5×5 k-mesh, 10×10×10 k-mesh for the density of states, spin-polarised): 2.0 to 2.1 min each on 16 vCPUs (AMD EPYC).", "Of these, the runs added for the analysis of the shells (methods run: r²SCAN) used 34 vCPU-minutes.", "Of these, the runs added for the analysis of the Fermi level (methods run: r²SCAN) used 31 vCPU-minutes.", "A calculation may also rest on runs that weren't added for it."]}}